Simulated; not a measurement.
{"formula": "GaAl3N4", "space_group": "P-43m", "property": "Seebeck coefficient against doping and temperature", "of": {"carriers": "holes"}, "method": {"name": "Boltzmann equation at a constant relaxation time, on r²SCAN's bands with spin–orbit coupling", "program": "The DFT code and BoltzTraP2 26.3.1"}, "notes": ["BoltzTraP2 interpolated the bands from 222 k-points that symmetry leaves distinct, and misses further points near the edges by about 1 meV.", "Each mass is that of one parabolic band with as many holes and the same conductivity or Seebeck coefficient.", "While one sign of carrier conducts, the coefficient depends on how the relaxation time changes with energy, and not on its length. The second set of values has scattering in proportion to the density of states, which in doped crystals missed measurements by more, nearly always falling short, and sometimes had the wrong sign.", "Doping only moves the Fermi level in the static crystal's bands, which is crude at 10²¹ per cm³. Phonon drag and polarons are left out, and whether the crystal can be so doped or so heated isn't calculated.", "The remaining notes are on the crystal's structure and ground state.", "The gap in r²SCAN is typically 20 to 30% too narrow, by our tests."], "caution": "Some of these results are doubtful; see the notes after them.", "structure": {"cell": {"a": 4.401}, "sites": [["Ga", "1a", 0, 0, 0], ["Al", "3c", 0, 0.5, 0.5], ["N", "4e", 0.2555, 0.2555, 0.2555]], "relaxed_in": "r²SCAN", "starting_structure": "a calculated one from the Open Quantum Materials Database"}, "values": {"net_doping_per_cm3": [1e+18, 1e+19, 1e+20, 1e+21], "seebeck_coefficient_microvolt_per_K": {"300 K": [729, 531, 333, 144], "600 K": [804, 606, 408, 214], "900 K": [850, 651, 453, 257]}, "seebeck_coefficient_with_scattering_by_density_of_states_microvolt_per_K": {"300 K": [703, 504, 308, 125], "600 K": [777, 579, 381, 188], "900 K": [818, 619, 421, 225]}, "conductivity_over_relaxation_time_1e18_per_ohm_m_s": {"300 K": [0.021, 0.21, 2.1, 21], "600 K": [0.02, 0.2, 2.0, 20], "900 K": [0.02, 0.2, 2.0, 20]}, "fermi_level_below_the_valence_band_top_eV": {"300 K": [-0.16, -0.1, -0.04, 0.04], "600 K": [-0.37, -0.25, -0.13, 0.01], "900 K": [-0.59, -0.41, -0.23, -0.04]}, "conductivity_mass_in_electron_masses": {"300 K": [1.3, 1.3, 1.3, 1.4], "600 K": [1.4, 1.4, 1.4, 1.4], "900 K": [1.4, 1.4, 1.4, 1.4]}, "seebeck_mass_in_electron_masses": {"300 K": [6.2, 6.2, 6.2, 5.8], "600 K": [5.5, 5.6, 5.5, 5.4], "900 K": [5.3, 5.3, 5.3, 5.2]}, "highest_power_factor_over_relaxation_time_1e10_W_per_m_K2_s": {"300 K": 43, "600 K": 92, "900 K": 130}, "doping_at_that_power_factor_per_cm3": {"300 K": 9e+20, "600 K": 1e+21, "900 K": 1e+21}, "seebeck_coefficient_at_that_power_factor_microvolt_per_K": {"300 K": 156, "600 K": 214, "900 K": 257}, "gap_of_these_bands_eV": 3.99}, "ground_state": {"method": "r²SCAN", "program": "dft", "energy_above_hull_meV_per_atom": 20, "magnetic_order": "none"}, "notes_on_the_results": {"notes": ["The bands have a gap of 3.99 eV, against a gap of 4.00 eV without spin–orbit coupling.", "Within 0.3 eV of their top, the valence bands have maxima at Γ (one valley, shared by 2 bands) and at Γ (one valley, 0.02 eV lower).", "The highest power factor is sought among the dopings of 10¹⁷ to 10²¹ per cm³ that give the coefficient the carriers' own sign, and leave the Fermi level within 0.5 eV of the gap. At 600 and 900 K it is still rising at one of those limits.", "The remaining notes are on the crystal's structure and ground state.", "Another structure of this formula, one from Alexandria in space group Pmn2_1, lies 18 meV per atom below the crystal."], "on_the_method": {"known_error": "In our only tests with gaps over 1 eV in r²SCAN, on three oxides and TiCoSb, whose gaps reach 2.2 eV, it fell short of all 14 measured coefficients, typically by a third."}}, "run_times": {"this_property": ["r²SCAN+SOC single point with band energies (8 atoms, 5×5×5 k-mesh, bands at 28 k-points): 13 s on 4 vCPUs (AMD EPYC).", "r²SCAN+SOC single point with band energies, 2 runs (8 atoms, 5×5×5 k-mesh): 13 s (bands at 93 k-points) and 13 s (bands at 125 k-points) on 16 vCPUs (AMD EPYC).", "BoltzTraP2, band interpolation and Boltzmann transport (8 atoms, 24 bands, 222 irreducible k-points): 9 s on 4 vCPUs (AMD EPYC).", "BoltzTraP2, band interpolation and search for valleys (8 atoms, 24 bands, 222 irreducible k-points): 3 s on 4 vCPUs (AMD EPYC).", "Together these used 8.6 vCPU-minutes."]}}